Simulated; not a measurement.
{"property": "core-level binding energies and their shifts (XPS)", "surface": "α-cristobalite SiO₂(101) with 4.9 single silanols per nm²", "species": "B(OMe)3 (trimethoxyborane), adsorbed whole. No atom of it is within bonding distance of the surface. It accepts 3 hydrogen bonds.", "structure_from": "r²SCAN+rVV10 in our DFT code relaxed it, after a search with a learned potential. It's the lowest structure found in which the adsorbate stays whole, and its reactions, which may lead lower, weren't searched for. In that functional it lies at -0.95 eV from the clean slab and the free adsorbate.", "series": ["Core levels after adsorption of compounds of B on α-cristobalite SiO₂(101) with 4.9 single silanols per nm², changing the ligands", "Core levels after adsorption of the compounds M(OMe)3 on α-cristobalite SiO₂(101) with 4.9 single silanols per nm², changing the central atom M"], "slab": "The slab was cut from the bulk crystal, with two sheets of tetrahedra. Its lowest layers are held at the bulk's places, and their cut bonds are capped with H. Its top was annealed with the learned potential PET-MAD-S 1.6, and r²SCAN+rVV10 then chose among several forms. Here its cell has 67 O, 32 Si, 25 H, B and 3 C in all, on 1.63 nm², which makes 0.61 of the added species per nm².", "definition": "A binding energy is the energy that takes one electron out of that atom's core shell, with the other electrons relaxed and the nuclei held, as in the main line of an X-ray photoelectron spectrum (XPS). It counts from the clean face's vacuum level, with the substrate's own lines held where they are on the clean face, as spectra are aligned in practice. A measured spectrum counts from the sample's Fermi level, and so lies several eV lower, so it's the distances between the lines here, the substrate's included, that compare with one. A shift is this line less the other, so that a positive one is a higher binding energy. Its initial-state part is the change in the depth of the shell's Kohn–Sham level without a hole, and its final-state part is the rest, which is negative where the hole is better screened. Satellites, multiplets and vibrations are left out.", "method": "Plane-wave PAW DFT in VASP 6.6.1, in r²SCAN, HSE06 and PBEsol, all on that one structure, with a cutoff of 450 eV, real-space projectors, Gaussian smearing of 0.05 eV, the Γ point, and the Coulomb kernel cut off across the vacuum. The PAW files are O, Si_GW, H, B and C. Each energy is the difference of two self-consistent total energies, with and without the hole (ΔSCF). The hole is spherical and has no spin, and the rest of the core is frozen. The runs have no spin. The electron leaves the slab. Our own classical correction turns the thin slab, with a hole in every cell, into a thick solid with one hole. It treats the hole as a charge in a layered dielectric (after Komsa and Pasquarello, Phys. Rev. Lett. 110, 095505, 2013), whose permittivity is the slab's own answer to a field in r²SCAN. With a hole the bands' fillings are held, with few or no empty bands, so VASP's warnings of too few bands and of their order are expected. The energy is minimised until a step gains under 3 meV, or for at most 16 steps (twice, if those still gain over 30), in PBEsol from the ground state's orbitals, and then in each other functional from the last one's. That aims at the state which grows out of the ground state, though where the hole pulls an empty level down, electrons can drift into it. Charges are Bader's, from critic2, and count the hole's own. They're only a rough guide to a shift, since a hole makes its atom's basin swell, and the border between two atoms of one element moves easily. So a species' gain of Bader electrons overstates what the hole draws from the slab, most of all where its atom is bonded to the surface. A bond here is a distance within about 0.4 Å of the sum of two covalent radii.", "scale": "The calculation gives only differences, so each functional is made to match one measured line of each element, which no shift depends on: B 1s at 199.98 eV in BCl3 gas (as given by Beach, 1985); O 1s at 539.9 eV in H2O gas (as given by Ozaki et al., 2016); C 1s at 290.84 eV in CH4 gas (as given by Wang and Chong, 2025); Si 2p3/2 at 107.1 eV in SiH4 gas (our estimate from the 107.3 eV that Ozaki et al., 2016 give for Si 2p, which we take for the doublet's centre).", "known_errors": "Our lab check was on OH, water and small molecules on oxides, half of them on TiO₂. r²SCAN missed 14 measured shifts between two lines of one element in one sample by 0.30 eV on average, or 11% of their mean size (HSE06 by 0.31 eV and PBEsol by 0.29 eV), and by 1.1 at most, and had the right sign in 14 of the 14 of 0.2 eV or more. It missed 4 distances between lines of unlike elements by 0.34 eV on average, or 0.16% (HSE06 by 0.26 eV and PBEsol by 0.53 eV), and by 0.5 at most. That met our own marks. It had no case like this one, with such a species on this sort of substrate, so these values' errors may be larger. On the molecules by which we chose the PAW files, r²SCAN's shifts differed on average from those of all-electron PySCF, whose whole core relaxes, by 0.10 eV for B (3%; 5 molecules; 0.12 eV in the final-state part alone), 0.03 eV for O (2%; 8 molecules; 0.05 eV in the final-state part alone), 0.05 eV for C (1%; 10 molecules; 0.03 eV in the final-state part alone) and 0.18 eV for Si (7%; 6 molecules; 0.11 eV in the final-state part alone). In tests on a few insulators and semiconductors, a line moved by 0.03 eV on average and 0.16 at most with the holes twice as far apart, at the same coverage (21 holes, in PBEsol); by 0.03 eV on average and 0.10 at most with a thicker slab (9 holes, in PBEsol); by 0.01 eV on average and 0.08 at most with a finer k-mesh (15 holes, in PBEsol); by 0.03 eV on average and 0.13 at most with a cutoff of 600 eV and exact projectors (9 holes, in r²SCAN). Between our thin slabs of one compound, the distance of the substrate's own lines from each other varies by up to about 0.4 eV (0.7 in SrTiO₃). No shift of a surface species from a free molecule was checked against measurements, and such a one also has the error of the face's vacuum level. The lines are for this coverage, and include the field of the species in the other cells. In three PBEsol tests outside metals, a quarter of the coverage moved a line by 0.14 to 0.37 eV, or 14 to 27% of the species' change to the vacuum level. A line also depends on its structure: bonds 0.02 Å shorter moved one molecule's Hf 4f by 0.22 eV.", "substrate": {"about": "Its own lines are of a hole on one atom near the clean slab's middle, which is only 4 Å under its outermost atoms, moved by their initial-state shifts to the mean of that element's atoms there.", "binding_energy_eV": {"Si 2p3/2": {"r²SCAN": 108.64, "HSE06": 108.69, "PBEsol": 108.4}, "O 1s": {"r²SCAN": 537.97, "HSE06": 537.95, "PBEsol": 537.94}}, "electronic_permittivity_in_the_slab's_middle_in_r²SCAN": 2.2, "change_of_the_vacuum_level_from_the_clean_face's_in_r²SCAN_eV": -0.61}, "lines": [{"line": "B 1s", "atom": "B1", "which_is": "B in B(OMe)3 (which has no bond to the surface), bonded to 3 O", "atoms_like_it_with_itself": 1, "bond_lengths_ang": {"O": [1.37, 1.37, 1.37]}, "height_over_the_clean_face's_outermost_heavy_atom_ang": 1.5, "binding_energy_eV": {"r²SCAN": 198.64, "HSE06": 198.56, "PBEsol": 198.6}, "shifts": [{"from": "free B(OMe)3's B bonded to 3 O", "eV": {"r²SCAN": 0.81, "HSE06": 0.81, "PBEsol": 0.77}, "initial-state_part_in_r²SCAN_eV": 1.55, "final-state_part_in_r²SCAN_eV": -0.74}], "in_r²SCAN": {"bader_charge_without_and_with_the_hole_e": [2.35, 2.08], "species'_gain_of_bader_electrons_with_the_hole": 0.08, "correction_for_the_hole's_images_already_included_eV": 2.2}}, {"line": "O 1s", "atom": "O2", "which_is": "O in B(OMe)3 (which has no bond to the surface), bonded to B and C", "atoms_like_it_with_itself": 3, "bond_lengths_ang": {"B": [1.37], "C": [1.44]}, "hydrogen_bonds": ["accepted from O, 1.85 Å from the H"], "height_over_the_clean_face's_outermost_heavy_atom_ang": 1.6, "binding_energy_eV": {"r²SCAN": 539.05, "HSE06": 539.04, "PBEsol": 539.14}, "shifts": [{"from": "the substrate's own line", "eV": {"r²SCAN": 1.08, "HSE06": 1.09, "PBEsol": 1.2}, "initial-state_part_in_r²SCAN_eV": 0.87, "final-state_part_in_r²SCAN_eV": 0.21}, {"from": "free B(OMe)3's O bonded to B and C", "eV": {"r²SCAN": 0.71, "HSE06": 0.71, "PBEsol": 0.69}, "initial-state_part_in_r²SCAN_eV": 1.52, "final-state_part_in_r²SCAN_eV": -0.81}], "in_r²SCAN": {"bader_charge_without_and_with_the_hole_e": [-1.38, -0.78], "species'_gain_of_bader_electrons_with_the_hole": 0.08, "range_of_the_like_atoms'_initial-state_shifts_from_this_one_eV": [-0.11, 0.0], "correction_for_the_hole's_images_already_included_eV": 2.21}}, {"line": "C 1s", "atom": "C3", "which_is": "C in B(OMe)3 (which has no bond to the surface), bonded to 3 H and O", "atoms_like_it_with_itself": 3, "bond_lengths_ang": {"H": [1.09, 1.09, 1.09], "O": [1.44]}, "height_over_the_clean_face's_outermost_heavy_atom_ang": 1.2, "binding_energy_eV": {"r²SCAN": 292.41, "HSE06": 292.44, "PBEsol": 292.31}, "shifts": [{"from": "free B(OMe)3's C bonded to 3 H and O", "eV": {"r²SCAN": 0.2, "HSE06": 0.2, "PBEsol": 0.14}, "initial-state_part_in_r²SCAN_eV": 0.99, "final-state_part_in_r²SCAN_eV": -0.79}], "in_r²SCAN": {"bader_charge_without_and_with_the_hole_e": [0.45, -0.57], "species'_gain_of_bader_electrons_with_the_hole": 0.06, "range_of_the_like_atoms'_initial-state_shifts_from_this_one_eV": [-0.18, 0.1], "correction_for_the_hole's_images_already_included_eV": 2.18}}], "agreement_of_the_functionals": {"shifts_whose_sign_they_agree_on": 4, "shifts_whose_sign_they_disagree_on": 0, "their_mean_span": "0.06 eV, or 9% of the shifts' mean size"}, "clean_face's_top_atoms'_binding_energies_in_r²SCAN_eV": ["O bonded to H and Si, 0.3 Å deep: 538.52", "O bonded to 2 Si, 1.3 Å deep: 538.13", "O bonded to 2 Si, 1.9 Å deep: 538.04", "O bonded to 2 Si, 2.9 Å deep: 537.98"], "structure": {"about": "In Å, with z along the outward normal. The atoms with lines are numbered, and the rest of the species and the slab's nearest atoms follow.", "cell_ang": [[12.857, 0.0, 0.0], [-2.052, 12.692, 0.0], [0.0, 0.0, 21.0]], "atoms": ["B1 0.00 0.00 0.00", "O2 -1.23 -0.61 0.09", "C3 1.09 -2.17 -0.30", "O 1.14 -0.73 -0.19", "H 2.11 -2.53 -0.25", "H 0.64 -2.45 -1.25", "H 0.51 -2.59 0.52", "C 1.38 1.97 0.24", "O 0.09 1.36 0.14", "H 1.22 3.00 0.56", "H 1.88 1.98 -0.73", "H 2.00 1.45 0.98", "C -2.40 0.22 0.14", "H -2.54 0.75 -0.81", "H -3.26 -0.44 0.29", "H -2.33 0.94 0.95", "H -1.83 -2.15 -0.73", "H 2.66 -0.11 -1.15", "H -0.53 2.71 -1.06", "O 3.25 3.88 -1.37", "O 3.36 0.16 -1.77", "O -0.74 -0.96 -2.85", "H 4.01 3.42 -1.01", "O 0.42 -4.21 -3.28", "O -2.21 -2.67 -1.46", "O -0.51 3.36 -1.79", "O 0.39 1.38 -3.34", "O 3.01 -4.04 -2.81", "O -4.41 2.23 -2.81", "O 1.74 -0.81 -3.68", "Si -2.02 -1.95 -2.91", "O -3.34 -1.10 -3.27", "Si 1.74 -5.04 -2.84", "O -5.83 0.65 -1.36", "O 1.58 -5.60 -1.33", "H -4.85 -2.81 -1.47", "O -1.97 2.34 -3.80", "Si 0.28 -0.16 -3.82", "Si -0.48 2.75 -3.28"]}, "run_times": ["the ground state of a slab in VASP, in PBEsol and then r²SCAN and then HSE06, with its answer to a field (128 atoms): 1,234 s on 16 vCPUs (AMD EPYC).", "a core hole of a slab in VASP, in PBEsol and then r²SCAN and then HSE06, 3 runs (128 atoms): 568 to 872 s each on 16 vCPUs (AMD EPYC, Intel Xeon)."]}